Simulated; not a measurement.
{"material": "amorphous Ge₂₆Te₃₉Se₃₅", "nominal_atomic_percent": {"Ge": 26.0, "Se": 35.0, "Te": 39.0}, "how_its_cells_were_made": "A learned potential (a NEP) cooled 6 melts of about 100 atoms (starting temperature 1200 K) at 0.7 K/ps, under 0.3 GPa, and another, PET-MAD, annealed them. VASP, in r²SCAN+rVV10 without spin, then relaxed each glass's atoms and volume at 0 K. The melts were cooled under a load, which was chosen to bring six trial glasses near their measured densities. So fast a quench leaves more disorder than a real glass has, and the composition may really crystallise or unmix.", "cell": "Number 3 of 6. One cell's values scatter about the glass's.", "atoms_in_the_cell": {"Ge": 26, "Se": 35, "Te": 39}, "structure": {"method": "A learned potential's quench, last relaxed in r²SCAN+rVV10 by our DFT code.", "cubic_cell_side_angstrom": 14.835, "positions_angstrom": {"Ge": [[12.5, 0.28, 1.87], [4.29, 12.57, 13.59], [5.5, 2.47, 7.4], [12.0, 3.67, 6.17], [11.65, 8.99, 7.85], [14.23, 3.25, 12.06], [14.29, 13.73, 4.06], [1.16, 12.37, 6.14], [8.75, 7.96, 10.22], [1.13, 5.48, 4.47], [8.02, 1.39, 9.83], [5.77, 14.53, 4.81], [3.55, 11.69, 10.58], [13.99, 0.4, 9.99], [9.73, 6.73, 13.59], [1.17, 6.44, 12.57], [14.81, 2.5, 2.62], [9.08, 2.6, 7.81], [13.0, 12.57, 12.1], [0.99, 10.27, 12.72], [14.75, 8.84, 6.17], [10.22, 12.73, 13.43], [5.62, 9.55, 9.37], [3.27, 2.79, 4.39], [5.33, 13.56, 1.73], [5.93, 6.13, 8.0]], "Se": [[11.26, 10.96, 12.18], [10.3, 4.65, 7.77], [2.23, 1.84, 2.44], [7.42, 2.96, 6.11], [3.43, 14.14, 0.42], [4.0, 1.01, 6.01], [1.9, 10.12, 5.88], [1.65, 10.23, 10.46], [11.13, 8.06, 9.98], [0.8, 6.67, 6.49], [4.27, 4.4, 7.97], [8.63, 8.61, 12.53], [7.59, 5.99, 14.28], [5.7, 1.1, 9.3], [13.31, 1.18, 4.1], [3.09, 13.69, 11.66], [1.8, 13.62, 4.19], [7.39, 13.99, 6.46], [4.29, 7.8, 8.46], [14.08, 1.51, 0.58], [0.37, 4.54, 13.78], [4.96, 12.51, 3.88], [11.9, 14.41, 13.13], [13.59, 12.91, 9.84], [4.93, 4.29, 4.03], [14.78, 12.21, 13.6], [6.55, 12.12, 0.4], [13.64, 12.55, 6.0], [1.43, 3.45, 5.72], [1.98, 13.48, 8.1], [13.06, 12.83, 2.24], [0.27, 1.03, 12.0], [12.96, 8.9, 4.58], [7.92, 9.65, 8.81], [13.95, 9.38, 8.33]], "Te": [[6.25, 0.89, 13.45], [7.47, 5.68, 10.05], [2.92, 6.06, 2.69], [3.01, 10.11, 14.46], [4.26, 4.3, 12.24], [5.24, 8.64, 5.17], [11.72, 2.92, 12.81], [8.19, 2.45, 12.25], [10.69, 3.53, 1.72], [4.93, 3.13, 14.67], [10.58, 11.27, 7.34], [5.33, 10.25, 11.89], [14.15, 4.34, 9.68], [11.15, 5.44, 11.75], [10.1, 12.37, 1.12], [7.2, 6.8, 5.83], [11.14, 1.07, 7.06], [10.03, 4.12, 4.34], [0.69, 7.64, 1.74], [3.7, 6.78, 13.27], [11.76, 1.83, 9.84], [7.88, 13.12, 12.26], [11.22, 7.6, 0.74], [9.98, 0.48, 1.41], [6.36, 0.97, 2.64], [13.91, 4.93, 2.92], [7.86, 9.73, 1.95], [1.58, 5.9, 10.09], [4.71, 11.72, 8.25], [9.32, 7.41, 2.65], [9.2, 10.57, 4.97], [14.17, 8.29, 12.88], [7.83, 3.77, 0.72], [1.5, 10.24, 1.97], [11.46, 7.31, 5.89], [5.46, 8.39, 2.47], [9.01, 13.25, 4.59], [8.93, 13.75, 9.79], [0.74, 0.88, 7.97]]}}, "density": {"method": "The volume that VASP's r²SCAN+rVV10 gave after the learned potential's quench.", "known_error": "It was about 4% under the measured density in 32 chalcogenide glasses and films.", "g_per_cm3": 4.9}, "thermal_conductivity": {"method": "Calculated by the harmonic theory of Allen and Feldman, in r²SCAN+rVV10 without spin, by our plane-wave PAW DFT code. That relaxed the cell's atoms again at its volume, to 0.003 eV/Å, and found its force constants by perturbation theory, at 300 eV and Γ. They were interpolated to 4×4×4 wavevectors, with the long-ranged forces of the Born charges. A mode's diffusivity sums its couplings to the others by the heat flux, and we gave that sum's delta function a Gaussian's standard deviation of 0.33 meV, which is four spacings of the lower half of the modes. The modes have Bose–Einstein statistics, and the structure is frozen at every temperature. Anharmonicity, the long free paths of sound waves, any electrons' heat and a film's interfaces are left out.", "known_error": "It usually reads low, and it failed its check on changes. For about 35 chalcogenide glasses and films at room temperature, it gave a median of about 0.75 of the measured value, and 0.6 to 1.15 for eight in ten. Most bulk selenides read about 0.7, as did Ge₂Sb₂Te₅, the best-measured film, while one laboratory's films and two Te-rich glasses mostly read high. It followed the changes among bulk Ge–Ga–Se glasses, but among like tellurides it did worse than assuming none. Other temperatures are unchecked, and many such glasses soften or crystallise below 600 K.", "at_300_k_w_per_m_k": 0.136, "along_x_y_and_z_at_300_k_w_per_m_k": [0.138, 0.148, 0.123], "by_temperature_w_per_m_k": {"100 K": 0.126, "150 K": 0.132, "200 K": 0.135, "250 K": 0.136, "300 K": 0.136, "400 K": 0.137, "500 K": 0.137, "600 K": 0.138}}, "dielectric_response": {"method": "Perturbation theory in r²SCAN+rVV10 by our DFT code, on one shifted k-point, with the ions' part from the harmonic modes at Γ. One soft mode can dominate that part in a cell.", "known_error": "These weren't checked against measurements, and defect levels in a quenched cell's gap can inflate them. In 99 chalcogenide cells the electronic constant was a median 6% above that of a method in VASP, and the static one 9%. In this cell, the program warned that the k-points may be too few for this response.", "electronic_dielectric_constant": 10.7, "static_dielectric_constant": 19.9, "mean_born_charges_e": {"Ge": 2.39, "Se": -1.47, "Te": -0.28}}, "run_times": ["r²SCAN+rVV10 relaxation, perturbation theory with a field and Allen–Feldman sums in our DFT code (100 atoms): 2,806 s on 16 vCPUs (AMD EPYC)."]}